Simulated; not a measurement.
{"formula": "RbUWO6", "space_group": "Imma", "property": "orbital make-up of the electronic states", "method": {"name": "r²SCAN+U (U = 1 eV on uranium and 3 eV on W), with Löwdin's projections of the states", "program": "dft", "known_error": "We haven't tested it with a U on an f shell, and without a U another choice of orbitals often changes a share by 10 to 60% of itself, and typically moves a centre by 0.1 eV, or by 0.3 for an early metal's d and 0.7 for a metal's p."}, "notes": ["The DFT code projects the states on free atoms' orbitals, made orthogonal by Löwdin's method, and our own script averages over energy, so counts and shares are approximate.", "A shell's centre is the mean energy of the middle 80% of its filled states, over all its element's atoms, and its marks are the means around their 10% and 90% points. Its count includes its share of the bonds, so a formally empty shell has one too.", "What a shell has below the lowest energy that is counted, as in the 2s bands of N, O and F, is left out, so its count can be short.", "Energies are from the valence-band top, and states are counted down to −12 eV, or −17 for Rb 4p. A shell may have gaps between its marks, so its centre is a mean and needn't be a level. Weight in a distant band can pull a mark far out, and the centre too.", "The U lowers the filled states of the shell that it acts on and raises the empty ones, so these figures depend on its size.", "In reality the 5f states of U are much changed by spin–orbit coupling and by correlation, which are left out, so their figures are only a rough guide.", "The shares of the highest filled and the lowest empty state are means over any states that are degenerate with them. Those within 0.3 eV can differ, since a flatter band nearby can outweigh that state.", "The rest of the states lies in shells that aren't named, such as most elements' outer s, or in no orbital, as between the atoms. Most metals' empty p shells aren't projected on, so their neighbours' counts and shares take in part of that weight.", "The d shell of U is wide enough to take in part of the neighbours' states, so its weight in the filled states can be too high.", "These states are calculated without spin–orbit coupling, which would split Rb 4p and W 5d.", "The remaining notes are on the crystal's structure and ground state.", "The ground state's moments on uranium are the spins alone, without the orbital moments that spin–orbit coupling brings. The real moments on uranium, and their order, may be quite different, or they may vanish.", "In our tests on UO₂, CeO₂ and CeF₃, the gap in r²SCAN+U was about 1 to 3 eV too narrow (against the measured gaps in Chen and Kaltsoyannis, J. Phys. Chem. C 126, 11426, 2022; Lukens et al., Chemical Science, 2023; and Itoh et al., Journal of Luminescence, 2009).", "With spin–orbit coupling a gap in r²SCAN+U is usually too narrow, so it needn't be nearer the real one than the gap without.", "r²SCAN+U can choose the wrong magnetic order, or give one to a crystal that really has none."], "caution": "The crystal's structure or ground state is in some doubt; see the notes after the results.", "structure": {"cell": {"a": 7.42, "b": 7.786, "c": 10.797}, "sites": [["Rb", "4e", 0, 0.25, 0.6196], ["U", "4a", 0, 0, 0], ["W", "4c", 0.25, 0.25, 0.25], ["O", "4e", 0, 0.25, 0.2941], ["O", "4e", 0, 0.25, 0.9217], ["O", "16j", 0.2072, 0.0757, 0.1294]], "relaxed_in": "r²SCAN+U (U = 1 eV on uranium and 3 eV on W)", "starting_structure": "a calculated one from the Alexandria database"}, "values": {"filled_shells": {"Rb 4p": {"electrons_per_atom": 6.0, "centre_eV": -10.42, "lower_mark_eV": -10.5, "upper_mark_eV": -10.4}, "U 6d": {"electrons_per_atom": 1.6, "centre_eV": -3.94, "lower_mark_eV": -5.8, "upper_mark_eV": -2.3}, "U 5f": {"electrons_per_atom": 2.5, "centre_eV": -1.5, "lower_mark_eV": -3.8, "upper_mark_eV": 0.0}, "W 5d": {"electrons_per_atom": 2.9, "centre_eV": -5.14, "lower_mark_eV": -6.6, "upper_mark_eV": -3.4}, "O 2p": {"electrons_per_atom": 4.8, "centre_eV": -3.11, "lower_mark_eV": -5.5, "upper_mark_eV": -1.4}}, "shares_within_0.3_eV_of_the_valence_band_top_percent": {"U 5f": 99}, "shares_within_0.3_eV_of_the_conduction_band_bottom_percent": {"W 5d": 54, "U 5f": 33, "O 2p": 10, "U 6d": 1, "the rest": 2}, "shares_of_the_highest_filled_state_percent": {"U 5f": 99}, "shares_of_the_lowest_empty_state_percent": {"W 5d": 55, "U 5f": 35, "O 2p": 8, "the rest": 2}}, "ground_state": {"method": "r²SCAN+U", "program": "dft", "energy_above_hull_meV_per_atom": 28, "magnetic_order": "antiferromagnetic"}, "notes_on_the_results": {"notes": ["The highest energy at which Rb 4p holds most of the states is −10.36 eV, and the next band begins 2.55 eV above that.", "The remaining notes are on the crystal's structure and ground state.", "The electrons with a U may settle in several states, and this is the lowest that a search found in this cell.", "The ground state's band edges weren't searched for again with spin–orbit coupling, so its gap with that may be too wide."]}, "run_times": {"this_property": ["r²SCAN+U single point with density of states (36 atoms, 48 k-points, 336-point k-mesh for the density of states, spin-polarised): 3.2 min on 16 vCPUs (Intel Xeon)."]}}